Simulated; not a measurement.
{"formula": "Ca3Cr2Si3O12", "space_group": "Ia-3d", "property": "relaxed structure and ground state", "method": {"name": "rev-vdW-DF2", "program": "VASP 6.6.1", "in_general": "The crystal is relaxed with density functional theory in VASP, a plane-wave PAW code, using rev-vdW-DF2, a nonlocal van der Waals functional, with spin. DFT starts from a learned potential's guess (PET-MAD or PET-OMat) where that lies near the starting structure, and from the starting structure too where the guess goes far. A few collinear magnetic orders are tried wherever a moment survives, and the relaxation keeps the starting symmetry unless such an order lowers it. All this is at 0 K, for perfectly ordered crystals, without zero-point energy, spin–orbit coupling or a Hubbard U. VASP gives the energies, forces and stresses, and our own optimiser moves the atoms and the cell, with the stress corrected for the finite cutoff.", "caveats": ["This functional's exchange is a GGA's, which makes a magnetic insulator's gap far too narrow, or closes it. In our test rev-vdW-DF2 gave NiCl₂ 1.0 eV, where HSE06 gave 4.2."]}, "notes": ["This functional's exchange is a GGA's, which makes a magnetic insulator's gap far too narrow, or closes it. In our test rev-vdW-DF2 gave NiCl₂ 1.0 eV, where HSE06 gave 4.2."], "values": {"volume_Å3_per_atom": 10.88, "density_g_per_cm3": 3.82, "formation_energy_eV_per_atom": -2.931, "band_gap_eV": 2.25, "least_direct_gap_eV": 2.27, "magnetic_order": "antiferromagnetic", "net_spin_moment_μB_per_formula_unit": 0.0, "largest_atomic_spin_moment_μB": 2.39}, "structure": {"cell": {"a": 12.029}, "sites": [["Ca", "24c", 0.125, 0, 0.25], ["Cr", "16a", 0, 0, 0], ["Si", "24d", 0.375, 0, 0.25], ["O", "96h", 0.0387, 0.0485, 0.6542]], "relaxed_in": "rev-vdW-DF2", "starting_structure": "a measured one from the Crystallography Open Database", "before_relaxation": {"space_group": "Ia-3d", "cell": {"a": 11.997}, "sites": [["Ca", "24c", 0.125, 0, 0.25], ["Cr", "16a", 0, 0, 0], ["Si", "24d", 0.375, 0, 0.25], ["O", "96h", 0.0392, 0.0477, 0.6543]]}}, "measured": ["Measured at an unlisted temperature: a = 11.997 Å (Andrut and Wildner, Physics and Chemistry of Minerals, 2002; COD 9007149). The relaxed volume is 0.8% larger. In the measured cell, the relaxed fractional coordinates put every atom within 0.02 Å of its measured place."], "notes_on_the_results": {"notes": ["Relaxed Ca₃Cr₂Si₃O₁₂: space group Ia-3d, 80 atoms in the primitive cell, 10.88 Å³ per atom, 3.82 g/cm³", "Neighbours: Ca has 8 O (4 at 2.36 and 4 at 2.49 Å). Cr has 6 O at 2.00 Å [CrO₆ octahedron]. Si has 4 O at 1.66 Å [SiO₄ tetrahedron, angles 102 to 113°]. O has 1 Si at 1.66 Å, 1 Cr at 2.00 Å (Si–O–Cr 134°) and 2 Ca at 2.36 and 2.49 Å. The shortest Ca–Si distance is 3.01 Å, Ca–Cr 3.36 Å, Cr–Si 3.36 Å, Ca–Ca 3.68 Å and Si–Si 3.68 Å.", "Formation energy: −2.931 eV per atom, from fcc Ca (space group Fm-3m), antiferromagnetic bcc Cr (space group Im-3m), Si (space group Fd-3m) and O₂ molecules.", "Magnetism: antiferromagnetic, with no net moment. Spins are opposed in all of the Cr–Cr pairs at 5.21 Å and in none at 6.01 Å. The spins form alternating (100) layers, 3.0 Å apart. The moments within atomic spheres, whose radii are about 0.4 of each atom's shortest bond and so grow with it, are Cr ±2.39 μB. A doubled cell would be over our limit of 80 atoms, so spins that are one cell apart were parallel in every start.", "This is the lowest state found from five collinear starts. On the structure relaxed from parallel spins, rougher runs with fewer k-points give the states these energies in meV per Cr, by the share of Cr–Cr pairs that are opposed: this order (all at 5.21 Å), −3.5; parallel, 0; half at 5.21 Å, +0.3; no moments, +1842. With the full k-points, and relaxed only where that promised a gain, this state lies 3.4 meV per Cr below parallel spins. Relaxing this order promised next to no gain, so its structure is the one to which the parallel start relaxed. In the list, the state at +1842 is a metal.", "Band gap (rev-vdW-DF2): 2.25 eV, indirect, from H to a point near k = (0.33, 0, 0). The least direct gap is 2.27 eV, at a point near k = (0.67, 0, 0). Here k is in the reciprocal axes of the conventional cell."]}, "run_times": {"this_calculation": ["The learned potential PET-OMat, first guess at the structure, which DFT may not use (80 atoms): 15 s on 4 vCPUs (Intel Xeon).", "VASP, rev-vdW-DF2 single point, 8 runs (80 atoms): from 4.4 min (2×2×2 k-mesh, light settings) to 16 min (3×3×3 k-mesh, spin-polarised) on 32 vCPUs, summing to 90 min.", "The learned potential PET-OMat, finite-difference Hessian to precondition DFT's relaxation (80 atoms): 10 s on 4 vCPUs (Intel Xeon).", "VASP, rev-vdW-DF2 relaxation (80 atoms, 2×2×2 k-mesh, spin-polarised, 3 steps): 25 min on 32 vCPUs (Intel Xeon).", "VASP, rev-vdW-DF2 single point with band energies (80 atoms, 3×3×3 k-mesh, bands at 22 k-points, spin-polarised): 73 min on 32 vCPUs (AMD EPYC).", "Together these used 100 vCPU-hours."]}}